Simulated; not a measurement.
{"formula": "CrMnCoGa", "space_group": "Imm2", "property": "magnetocrystalline anisotropy and orbital moments", "method": {"name": "r²SCAN with spin–orbit coupling, in the projected form, by second variation, summed by tetrahedra", "program": "dft", "known_error": "On 20 ferromagnetic metals in our tests, given their measured structures and orders, it had the measured easy direction for 16 and the anisotropy constant within a factor of two for 10, but another order can reverse its sign. r²SCAN has no unique form for spins that can tilt. On 60 random magnets with small cells, in the DFT code but with smearing, older PAW data and coarser k-meshes, the spin–orbit part in its multicollinear form, which we trust less, differed from the projected form's by a median of 21%, and had the other sign for 6. In the projected form, second variation came within 10% of self-consistent runs for 56 of the 58 of those that had both."}, "notes": ["In the calculated order, spins are opposed in all of the Cr–Mn pairs at 2.53 Å and in none of the Co–Cr pairs at 2.53 Å. The real crystal's pattern can be another.", "The remaining notes are on the crystal's structure and ground state.", "r²SCAN puts the magnetic metals Cr, Fe and Co too low in energy beside many of their compounds, so one that has been made can seem unstable, most of all where that element is among its competing phases.", "r²SCAN can give a metal moments that are too large, or that the real one lacks, and can choose the wrong order."], "caution": "Some of these results are doubtful; see the notes after them.", "values": {"anisotropy_constant_MJ_per_m3": 0.15, "anisotropy_energy_meV_per_magnetic_atom": 0.016, "easy_axis": "b", "hard_axis": "c", "direction_is_clear_of_the_k_point_error": true, "orbital_moments_μB": {"spins along b": {"Cr": -0.009, "Mn": 0.01, "Co": 0.048}, "spins along a": {"Cr": -0.01, "Mn": 0.012, "Co": 0.054}}}, "structure": {"cell": {"a": 3.039, "b": 4.168, "c": 8.126}, "sites": [["Cr", "2a", 0, 0, 0], ["Mn", "2b", 0, 0.5, 0.2514], ["Co", "2b", 0, 0.5, 0.7489], ["Ga", "2a", 0, 0, 0.4911]], "relaxed_in": "r²SCAN", "starting_structure": "a calculated one from the Open Quantum Materials Database"}, "ground_state": {"method": "r²SCAN", "program": "dft", "energy_above_hull_meV_per_atom": 64, "magnetic_order": "antiferromagnetic", "kind_of_order_is_decided_in_this_method": null}, "notes_on_the_results": {"notes": ["Spin–orbit coupling is added to the collinear state by second variation. In r²SCAN the spin moments within atomic spheres are Cr ±2.63, Mn ±3.38, Co ±1.54, Ga ±0.04 μB. The magnetic atoms are taken to be those of Cr, Mn and Co.", "The easiest direction is b. Spins along a cost 0.0162 meV per magnetic atom more, and along c, the hardest, 0.0716. The barrier between the first two is K = 0.152 MJ/m³, to within about 0.020 from the k-points and how they are summed.", "In meV per magnetic atom, the energy along a less that along b is made of +0.0090 from spin–orbit coupling in second variation with smearing, −0.0034 from removing the smearing and +0.0106 from the dipolar fields between the atoms (without a sample's shape). Half the change in each element's spin–orbit energy is Cr +0.0274, Mn −0.0139, Co −0.0056, Ga +0.0014. That splits what two elements cause together equally between them, and would add up to the first part if second order were exact.", "Orbital moments are means over a site's atoms, projected on orthogonalised (Löwdin) atomic orbitals, in second variation, and positive where parallel to the atom's spin.", "The elements' parts nearly cancel, so second variation may be far off a self-consistent result.", "The dipolar part is summed over the spin density of the run without spin–orbit coupling. It leaves out each atom's field on itself, taking an atom to be all the points that lie nearest to it. With touching spheres as the atoms, it would be +0.0120 meV per magnetic atom, in place of +0.0106.", "In its projected form, r²SCAN sees the spin density only along the direction that is being tested, so a tilt of the spins away from that direction has no exchange field.", "The finest k-mesh has 3,920 points. The directions' energies are summed on it by tetrahedra, which have no smearing but converge more slowly with the k-mesh. The density, the spin and orbital moments and the elements' shares have a Gaussian smearing of 0.1 eV. The PAW data and the cutoff, of 561 eV, are the defaults of the DFT code.", "The anisotropy is for 0 K, and includes the dipolar energy. We haven't tested the orbital moments against measurements. The anisotropy belongs to the distorted crystal, and can be quite different in space group F-43m, with which the relaxation began.", "The remaining notes are on the crystal's structure and ground state.", "The crystal's relaxation began in space group F-43m with 4 atoms in the primitive cell, and didn't keep that symmetry.", "The magnetic order is undecided, since the order that was lowest in rougher runs has no final run on this structure.", "The pattern of the opposed spins is in doubt, since the order that was lowest in rougher runs seems to lack a change of structure by which the ground state gained.", "Whether the kind of magnetic order is decided isn't given."]}, "run_times": {"this_property": ["r²SCAN single point (8 atoms, 490 k-points, spin-polarised): 64 s on 4 vCPUs (Intel Xeon).", "NumPy and SciPy, dipolar sum over the spin density: 5 s on 4 vCPUs (Intel Xeon).", "r²SCAN single point with force-theorem magnetic anisotropy, continued from the converged state (8 atoms, 490 k-points, 3,920-point k-mesh for the non-self-consistent bands, spin-polarised): 16 min on 4 vCPUs (Intel Xeon).", "Together these used 68 vCPU-minutes."]}}